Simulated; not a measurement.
{"formula": "CaLa6Mg2", "space_group": "C2/m", "property": "orbital make-up of the electronic states", "method": {"name": "r²SCAN, with Löwdin's projections of the states", "program": "our DFT code", "known_error": "In our tests on 61 crystals, our DFT code and VASP agreed within 0.05 eV on a centre and 1 point on a share nine times in ten, but another choice of orbitals often changes a share by 10 to 60% of itself, and typically moves a centre by 0.1 eV, or by 0.3 for an early metal's d and 0.7 for a metal's p."}, "notes": ["Our DFT code projects the states on free atoms' orbitals, made orthogonal by Löwdin's method, and our own script averages over energy, so counts and shares are approximate.", "A shell's centre is the mean energy of the middle 80% of its filled states, over all its element's atoms, and its marks are the means around their 10% and 90% points. Its count includes its share of the bonds, so a formally empty shell has one too.", "Energies are from the Fermi level, and states are counted down to −12 eV, or −17 for La 5d. A shell may have gaps between its marks, so its centre is a mean and needn't be a level. Weight in a distant band can pull a mark far out, and the centre too.", "Densities of states are of both spins, and are converged to about 5%, except beside narrow peaks and in dips. Those at the Fermi level are averaged over about 0.1 eV, so beside a steep edge they take in its tail.", "The rest of the states lies in shells that aren't named, such as most elements' outer s, or in no orbital, as between the atoms. Most metals' empty p shells aren't projected on, so their neighbours' counts and shares take in part of that weight.", "The empty d shell of Ca is projected on for the shares, and not for the counts.", "The d shells of Ca and La are wide enough to take in part of the neighbours' states, so their weight in the filled states and at the Fermi level can be too high.", "The f shell of La is empty in the free atom, so its count is mixed in from other states, and its weight in the filled states and at the Fermi level depends much on the projection."], "caution": "The crystal's structure or ground state is in some doubt; see the notes after the results.", "structure": {"cell": {"a": 13.523, "b": 3.943, "c": 12.689, "beta": 108.97}, "sites": [["Ca", "2a", 0, 0, 0], ["La", "4i", 0.0191, 0, 0.3392], ["La", "4i", 0.3097, 0, 0.4114], ["La", "4i", 0.3136, 0, 0.1256], ["Mg", "4i", 0.3555, 0, 0.7955]], "relaxed_in": "r²SCAN", "starting_structure": "a calculated one from the Alexandria database"}, "values": {"filled_shells": {"La 5d": {"electrons_per_atom": 2.5, "centre_eV": -0.93, "lower_mark_eV": -2.0, "upper_mark_eV": -0.2}, "La 4f": {"electrons_per_atom": 0.1, "centre_eV": -0.61, "lower_mark_eV": -1.4, "upper_mark_eV": -0.1}}, "states_at_the_fermi_level_per_eV_per_atom": 0.88, "mean_states_per_eV_per_atom_in_ranges_from_the_fermi_level": {"−1.5 to 0 eV": 1.2, "−0.3 to 0 eV": 0.94, "0 to 0.3 eV": 1.0, "0 to 1.5 eV": 1.54}, "shares_at_the_fermi_level_percent": {"La 5d": 67, "La 4f": 8, "Ca 3d": 6, "the rest": 19}, "states_at_the_fermi_level_per_eV_per_atom_of_its_element": {"Ca 3d": 0.48, "La 5d": 0.89, "La 4f": 0.1}}, "ground_state": {"method": "r²SCAN", "program": "our DFT code", "energy_above_hull_meV_per_atom": 22, "magnetic_order": "ferrimagnetic"}, "notes_on_the_results": {"notes": ["Within 1.5 eV of the Fermi level the density of states, per eV and atom and averaged over about 0.1 eV, is highest (2.72) at the upper end of that range. Within 1.5 eV of the Fermi level it is lowest (0.87) at −0.05 eV.", "The remaining notes are on the crystal's structure and ground state.", "DFT often gives a metal weak moments that the real one lacks, so this one's may not be real."]}, "run_times": {"this_property": ["Our DFT code, r²SCAN single point with density of states, 2 runs (9 atoms, 10×10×10 k-mesh, 18×18×18 k-mesh for the density of states, spin-polarised): 16 to 28 min each on 32 vCPUs.", "Of these, the runs added for the analysis of the shells (methods run: r²SCAN) used 15 vCPU-hours.", "Of these, the runs added for the analysis of the Fermi level (methods run: r²SCAN) used 8.8 vCPU-hours.", "A calculation may also rest on runs that weren't added for it."]}}